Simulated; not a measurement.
{"series": "Hf0.5Zr0.5O2 with 2 La on cation sites, 2 X on cation sites and 2 anion vacancies, in a cell of 32 formula units, stress-free", "what_changes": "the element X", "about": "These values are gathered from the members' own records, and the series may have further members that aren't given here. A pair of members is compared in the methods that have both. The methods disagree on it if two put it in opposite orders, each by more than any stated margin, and it's otherwise too close to tell if one is within that margin. Signs are counted likewise. A percentage is null where the mean size is within the margin. Agreement between methods doesn't show that they're right.", "quantities": [{"quantity": "the monoclinic (P2₁/c) phase's energy over the polar phase's, in meV per formula unit"}, {"quantity": "the tetragonal (P4₂/nmc) phase's energy over the polar phase's, in meV per formula unit"}, {"quantity": "the polar phase's gap, in eV", "methods_and_checks": ["DFT, from structures that the learned potential PET-MAD proposed. Each semilocal functional has its own relaxations, and any other method is a single point on those of r²SCAN+rVV10. The gap counts a defect's level. The nearest checks against measurements follow. The HSE06 gap, against a film of Hf0.5Zr0.5O2: 6% too high on 1 value (mark 10%). This met our marks."], "agreement": {"margin": 0.03, "all methods": {"on_each_pair's_order": {"agree": 7, "disagree": 0, "too_close_to_tell": 3}}, "r²SCAN against r²SCAN+rVV10": {"on_each_pair's_order": {"agree": 9, "disagree": 0, "too_close_to_tell": 1}, "mean_difference": 0.04, "mean_absolute_difference_as_percent_of_the_mean_size": 1.0}, "PBEsol against r²SCAN+rVV10": {"on_each_pair's_order": {"agree": 7, "disagree": 0, "too_close_to_tell": 3}, "mean_difference": -0.458, "mean_absolute_difference_as_percent_of_the_mean_size": 11.1}, "LDA against r²SCAN+rVV10": {"on_each_pair's_order": {"agree": 8, "disagree": 0, "too_close_to_tell": 2}, "mean_difference": -0.472, "mean_absolute_difference_as_percent_of_the_mean_size": 11.5}, "HSE06 against r²SCAN+rVV10": {"on_each_pair's_order": {"agree": 9, "disagree": 0, "too_close_to_tell": 1}, "mean_difference": 1.12, "mean_absolute_difference_as_percent_of_the_mean_size": 27.2}}}, {"quantity": "the barrier to uniform reversal across the cation planes, in meV per formula unit"}, {"quantity": "the barrier on the lowest free path found, in meV per formula unit"}, {"quantity": "the polarisation that reverses across the cation planes, in μC/cm²", "methods_and_checks": ["DFT, from structures that the learned potential PET-MAD proposed. Each semilocal functional has its own relaxations, and any other method is a single point on those of r²SCAN+rVV10. The nearest checks against measurements follow, for r²SCAN+rVV10. The polarisation by the tetragonal route, against spontaneous ones inferred from Y-doped HfO2 films: 12% off on 3 values (mark 20%). This met our marks. That polarisation, against √3 times the remanent one of (111) HfO2 films with Ce, Y or Zr: 2.1 times as large on 5 values (mark 20%); the changes are 46% off; 2 of 2 go the right way. This missed our marks. A remanent value counts only the part of a film that is polar and switches."]}]}